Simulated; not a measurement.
{"formula": "Sr2Rh4ZnSb3", "space_group": "P-4m2", "property": "plasma frequency and Fermi velocity", "method": {"name": "r²SCAN", "program": "The DFT code and BoltzTraP2 26.3.1", "known_error": "In our tests on 28 metals, its plasma frequencies missed the measured ones by 13% in the median and were mostly too high, most of all in the magnets Fe and FeSn, at 1.7 and 2.6 times the measured."}, "notes": ["BoltzTraP2 interpolated the bands from 637 irreducible k-points. The sums over the Fermi surface are at 300 K, without spin–orbit coupling. The plasma frequency is Drude's, unscreened. All electrons are taken to have one mean free path λ, which isn't calculated. Correlations that make electrons heavier are left out."], "structure": {"cell": {"a": 4.446, "c": 10.702}, "sites": [["Sr", "2g", 0, 0.5, 0.2559], ["Rh", "1a", 0, 0, 0], ["Rh", "1b", 0.5, 0.5, 0], ["Rh", "2g", 0, 0.5, 0.6237], ["Zn", "1c", 0.5, 0.5, 0.5], ["Sb", "1d", 0, 0, 0.5], ["Sb", "2g", 0, 0.5, 0.8663]], "relaxed_in": "r²SCAN", "starting_structure": "a calculated one from the Alexandria database"}, "values": {"plasma_frequency_eV": 3.51, "rms_fermi_velocity_1e5_m_per_s": 4.01, "resistivity_times_mean_free_path_1e-16_ohm_m2": 17.7, "lowest_plasma_frequency_eV": 3.12, "highest_plasma_frequency_eV": 3.7, "resistivity_times_mean_free_path_along_best_axis_1e-16_ohm_m2": 15.7, "resistivity_times_mean_free_path_along_worst_axis_1e-16_ohm_m2": 23.4}, "ground_state": {"method": "r²SCAN", "program": "dft", "energy_above_hull_meV_per_atom": 2, "magnetic_order": "none"}, "notes_on_the_results": {"notes": ["The plasma frequency is 3.70 eV in the ab plane and 3.12 along c, with a root mean square of 3.51. On their own k-mesh, these sums have 0.62 states per eV and atom at the Fermi level.", "The resistivity times λ is 15.7 × 10⁻¹⁶ Ω m² in the ab plane and 23.4 along c, with a harmonic mean of 17.7."]}, "run_times": {"this_property": ["r²SCAN single point with band energies (10 atoms, 200 k-points, bands at 50 k-points): 29 s on 4 vCPUs (AMD EPYC).", "r²SCAN single point with band energies, 6 runs (10 atoms, 200 k-points): from 13 s (bands at 105 k-points) to 37 s (bands at 637 k-points) on 16 vCPUs (AMD EPYC), summing to 3.0 min.", "BoltzTraP2, band interpolation and Boltzmann transport, 4 runs (10 atoms, 8 bands): from 4 s (50 irreducible k-points) to 8 s (637 irreducible k-points) on 4 vCPUs (AMD EPYC), summing to 22 s.", "Together these used 51 vCPU-minutes."]}}